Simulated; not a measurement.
{"material": "amorphous SiO₂/largely crystalline HfO₂ with an oxide layer of 75% Zr and 25% P", "family": "dipole layers between amorphous silica and largely crystalline hafnia", "design": {"dopant": "P", "codopant": "Zr", "share": 75}, "added_cations_1e14_per_cm2": {"P": 1.81, "Zr": 5.44}, "method": "Learned potentials made this structure. NEP89 quenched the two films, and PET-MAD relaxed them, and then, with every mass set to 25 u, melted the middle of the stack at 5000 K, held it at 3200 K for 4.5 ps, cooled it to 1400 K in 9 ps and then to 100 K, and relaxed it. r²SCAN at 500 eV (PAW, Γ point, dipole correction) then relaxed it for up to 12 steps, towards 0.12 eV/Å. Atoms tagged 0 stayed where the potentials put them, and those tagged 2 moved as one body. The undoped stacks' and crystalline oxides' values were calculated beforehand in the DFT code, with the same PAW files. A threshold shift is the vacuum step of a blank, which is the same stack with a layer of HfO₂, less this stack's. In trials with P alone, no chain of bonds joined the silica to the hafnia in 3 of 16 cells. The shift of such a cell is that of two separate faces with the oxide between them, and not of a bonded gate stack.", "check_against_measurements": "This method missed its check: for six elements, differences between mean shifts were 0.32 V off, where 0.25 was allowed and predicting no change gives 0.44. That supports a large change's direction, and not its size. The other quantities are unchecked. No measured shift was compared for P. No measured shift was compared for Zr.", "limits": "There is no silicon channel, gate metal or fixed charge, and the layer was put at the interface by hand. The potentials have no explicit long-range electrostatics. PET-MAD's energies favour large dipoles more than r²SCAN's do, so it probably exaggerates differences between layers. The slab's free faces can set its gap. The melt's height is fixed by an assumed volume for each oxide, which the added thickness mostly repeats.", "note": "This is one small glass. Its step scatters from glass to glass by 0.6 to 1.2 V, depending on the layer, so only the mean of many is a prediction. A state's shares are as the DFT code divides it among the atoms, and another division would give other shares.", "zero_of_the_shifts": "The blank only adds HfO₂ to HfO₂, which should shift nothing, yet its vacuum step lies 0.26 ± 0.05 V from that of the stack with no layer, for an unknown cause. So the zero of these shifts is unsure by about that much, and those from the blank were mostly more negative than the measured ones. This layer's mean shift is negative from the blank and positive from the stack with no layer, so the calculation doesn't show which way it moves a threshold.", "threshold_shift_of_all_cells_V": {"mean": -0.114, "standard_error": 0.075, "cells": 125, "mean_from_the_stack_with_no_layer": 0.138}, "r2SCAN": {"vacuum_step_hafnia_less_silica_eV": -1.545, "slab_gap_eV": 3.737, "highest_filled_state_shares": {"O": 0.95, "Si": 0.0, "Hf": 0.05, "Zr": 0.0, "P": 0.0}, "lowest_empty_state_shares": {"O": 0.34, "Si": 0.01, "Hf": 0.09, "Zr": 0.55, "P": 0.01}, "threshold_shift_V": -0.383, "largest_force_left_eV_per_angstrom": 0.117, "dopants": {"P": {"effective_coordination_number": 3.94, "oxygen_bond_angstrom": 1.536, "share_of_its_oxygens_on_Si": 0.12, "share_of_its_oxygens_on_Hf": 0.25}, "Zr": {"effective_coordination_number": 4.9, "oxygen_bond_angstrom": 2.067, "share_of_its_oxygens_on_Si": 0.46, "share_of_its_oxygens_on_Hf": 0.43}}, "Si_O_Si_bridges": 41, "oxygens_on_one_Si": 14, "O_O_bonds": 0}, "structure_from_the_learned_potentials": {"cell_angstrom": [10.5, 10.5, 29.0], "elements": "O O O O Si O O Si Si Si O O Si O O O O Si Si O O O O O Si Si O Si O O O O O Si Si Si O Si Si Si Si O O O O O O Si O O O O O O O O O O Si Si Si O O Si O O Si O O O Si O O O O O Hf O O Hf O O O O Hf O O O O O O O Hf O Hf O Hf O O Hf O O Hf Hf Hf Hf O Hf Hf O O Hf O O Hf O O O O O O Hf Hf O Hf O O O O O Hf Hf Hf O O Hf O Hf O O Hf O O O O O Zr O O O O Zr O P O P O O O O O O O Zr O Zr O Zr Zr", "tags": "1011010000011000100100010110010101111111100011011001010111101110100100012111122221221221111122111222111211122112121221212111211212122222122112221111111111111111111111111", "positions_angstrom": [[4.827, 5.373, 9.827], [8.428, 9.501, 7.251], [1.32, 2.43, 9.392], [7.728, 1.48, 17.746], [6.46, 1.243, 5.774], [0.934, 6.582, 14.227], [7.334, 5.438, 5.491], [0.918, 10.482, 6.288], [5.293, 10.36, 8.019], [8.407, 6.592, 5.95], [3.147, 2.494, 5.857], [9.474, 5.163, 12.125], [6.241, 0.474, 12.839], [2.041, 4.934, 5.827], [6.105, 4.55, 7.741], [6.341, 0.931, 7.367], [5.234, 10.219, 9.633], [0.314, 2.493, 8.101], [7.405, 8.448, 7.946], [0.38, 7.935, 9.635], [0.814, 1.424, 7.011], [8.409, 8.034, 5.119], [5.873, 8.886, 7.558], [7.753, 3.665, 10.702], [0.693, 5.272, 6.695], [6.146, 9.123, 10.452], [6.118, 1.895, 12.043], [3.574, 0.929, 5.902], [9.287, 2.164, 8.494], [5.39, 2.843, 9.657], [3.861, 0.274, 7.378], [0.114, 8.396, 16.574], [2.281, 0.068, 5.39], [0.516, 9.431, 9.079], [10.32, 3.282, 15.213], [8.557, 5.109, 10.794], [4.877, 5.518, 14.768], [0.516, 6.319, 9.465], [9.06, 1.103, 9.708], [6.721, 7.586, 16.39], [1.155, 1.343, 10.629], [7.872, 6.982, 7.442], [10.147, 10.115, 5.34], [5.003, 0.852, 5.104], [6.654, 9.769, 11.834], [9.551, 5.539, 9.553], [0.218, 3.897, 7.36], [6.668, 2.457, 10.612], [8.853, 2.676, 14.756], [9.927, 5.966, 5.924], [1.153, 6.205, 7.923], [5.26, 7.796, 10.763], [7.592, 0.254, 5.114], [1.98, 1.61, 11.98], [3.555, 4.084, 7.868], [7.496, 1.182, 10.035], [5.808, 8.795, 15.725], [5.365, 5.68, 12.368], [8.933, 1.052, 14.435], [6.264, 4.364, 6.109], [5.698, 6.246, 10.864], [9.577, 10.144, 9.292], [1.335, 5.789, 10.763], [4.898, 4.13, 8.781], [10.042, 1.49, 10.948], [6.743, 2.852, 5.66], [3.355, 4.049, 6.242], [7.298, 6.143, 10.754], [0.94, 9.397, 7.492], [4.732, 4.597, 5.554], [8.635, 9.6, 5.641], [7.405, 8.628, 9.552], [4.424, 9.637, 22.08], [7.864, 0.974, 20.282], [0.474, 0.859, 20.371], [5.762, 4.742, 19.622], [9.618, 4.607, 18.208], [7.193, 0.89, 23.84], [1.895, 9.635, 21.874], [0.653, 2.637, 23.462], [7.193, 7.893, 23.852], [5.881, 7.865, 19.627], [7.193, 4.386, 23.846], [4.75, 4.391, 23.889], [3.95, 0.882, 18.416], [4.749, 7.885, 23.891], [4.428, 2.639, 22.075], [8.383, 7.916, 20.236], [10.088, 2.612, 18.494], [8.319, 4.363, 20.111], [3.186, 5.943, 18.271], [7.457, 6.483, 15.471], [5.898, 2.638, 23.469], [9.671, 9.636, 22.083], [4.123, 4.103, 18.722], [5.772, 6.568, 17.3], [7.206, 2.709, 19.417], [4.751, 0.89, 23.891], [7.144, 6.146, 21.891], [5.896, 9.637, 23.472], [10.157, 4.514, 16.22], [3.149, 7.685, 20.2], [10.058, 0.885, 17.517], [0.648, 6.138, 23.465], [1.319, 2.566, 19.839], [1.601, 9.823, 19.793], [3.106, 0.84, 20.242], [3.31, 7.887, 22.36], [5.892, 6.138, 23.472], [0.538, 6.209, 17.928], [0.489, 4.502, 19.794], [8.557, 7.889, 22.373], [2.943, 4.368, 20.295], [7.143, 9.639, 21.887], [7.084, 6.201, 19.794], [4.427, 6.139, 22.072], [10.005, 4.391, 23.893], [7.669, 8.59, 17.287], [1.946, 7.89, 23.838], [3.331, 9.47, 18.416], [9.673, 6.141, 22.079], [1.715, 6.161, 19.758], [7.332, 9.618, 19.722], [2.751, 2.61, 18.324], [3.313, 4.388, 22.357], [4.955, 0.005, 13.668], [5.852, 10.241, 18.389], [1.9, 2.64, 21.874], [8.467, 6.298, 18.296], [1.946, 4.384, 23.831], [4.228, 7.719, 18.436], [3.315, 0.888, 22.357], [8.561, 4.39, 22.372], [10.006, 0.889, 23.892], [9.676, 2.641, 22.079], [0.651, 9.635, 23.464], [0.629, 8.015, 19.679], [8.563, 0.889, 22.369], [1.946, 0.885, 23.828], [2.358, 10.141, 14.539], [9.644, 7.944, 18.256], [1.897, 6.144, 21.878], [10.004, 7.886, 23.896], [7.148, 2.643, 21.885], [8.901, 0.227, 15.874], [3.158, 7.85, 16.256], [0.916, 5.313, 12.699], [1.375, 0.365, 18.02], [5.264, 2.312, 19.101], [7.538, 4.008, 17.542], [4.907, 1.207, 16.415], [3.948, 9.021, 14.644], [10.251, 0.713, 13.619], [4.674, 2.57, 15.62], [0.751, 3.563, 13.899], [4.261, 5.907, 13.443], [7.438, 0.579, 13.972], [9.218, 9.89, 18.692], [3.951, 7.435, 13.432], [0.562, 1.968, 15.876], [1.508, 10.367, 9.989], [3.415, 2.449, 14.825], [5.997, 2.943, 14.948], [1.341, 6.992, 16.099], [4.636, 3.733, 16.706], [6.892, 0.127, 16.622], [3.024, 5.133, 13.061], [1.657, 1.381, 13.947], [6.504, 4.771, 16.007]]}, "structure_after_r2SCAN": {"cell_angstrom": [10.5, 10.5, 29.0], "elements": "O O O O Si O O Si Si Si O O Si O O O O Si Si O O O O O Si Si O Si O O O O O Si Si Si O Si Si Si Si O O O O O O Si O O O O O O O O O O Si Si Si O O Si O O Si O O O Si O O O O O Hf O O Hf O O O O Hf O O O O O O O Hf O Hf O Hf O O Hf O O Hf Hf Hf Hf O Hf Hf O O Hf O O Hf O O O O O O Hf Hf O Hf O O O O O Hf Hf Hf O O Hf O Hf O O Hf O O O O O Zr O O O O Zr O P O P O O O O O O O Zr O Zr O Zr Zr", "tags": "1011010000011000100100010110010101111111100011011001010111101110100100012111122221221221111122111222111211122112121221212111211212122222122112221111111111111111111111111", "positions_angstrom": [[4.78, 5.35, 9.838], [8.428, 9.501, 7.251], [1.319, 2.436, 9.389], [7.416, 1.614, 17.623], [6.46, 1.243, 5.774], [0.776, 6.694, 14.188], [7.334, 5.438, 5.491], [0.918, 10.482, 6.288], [5.293, 10.36, 8.019], [8.407, 6.592, 5.95], [3.147, 2.494, 5.857], [9.354, 5.241, 12.089], [6.05, 0.523, 12.758], [2.041, 4.934, 5.827], [6.105, 4.55, 7.741], [6.341, 0.931, 7.367], [5.215, 10.247, 9.627], [0.314, 2.493, 8.101], [7.405, 8.448, 7.946], [0.33, 7.944, 9.62], [0.814, 1.424, 7.011], [8.409, 8.034, 5.119], [5.873, 8.886, 7.558], [7.712, 3.684, 10.642], [0.693, 5.272, 6.695], [6.111, 9.137, 10.43], [6.035, 1.942, 11.973], [3.574, 0.929, 5.902], [9.287, 2.164, 8.494], [5.371, 2.814, 9.599], [3.861, 0.274, 7.378], [-0.092, 8.623, 16.491], [2.281, 0.068, 5.39], [0.503, 9.438, 9.072], [10.024, 3.412, 15.093], [8.479, 5.142, 10.737], [4.632, 5.796, 14.732], [0.462, 6.334, 9.435], [9.044, 1.103, 9.696], [6.46, 7.768, 16.299], [1.128, 1.352, 10.615], [7.872, 6.982, 7.442], [10.147, 10.115, 5.34], [5.003, 0.852, 5.104], [6.555, 9.787, 11.837], [9.487, 5.566, 9.507], [0.218, 3.897, 7.36], [6.644, 2.465, 10.557], [8.588, 2.778, 14.584], [9.927, 5.966, 5.924], [1.153, 6.205, 7.923], [5.196, 7.824, 10.684], [7.592, 0.254, 5.114], [1.903, 1.645, 11.986], [3.555, 4.084, 7.868], [7.485, 1.178, 10.034], [5.543, 8.946, 15.595], [5.23, 5.808, 12.364], [8.688, 1.144, 14.348], [6.264, 4.364, 6.109], [5.618, 6.278, 10.843], [9.566, 10.15, 9.282], [1.261, 5.806, 10.74], [4.898, 4.13, 8.781], [10.02, 1.503, 10.93], [6.743, 2.852, 5.66], [3.355, 4.049, 6.242], [7.212, 6.159, 10.736], [0.94, 9.397, 7.492], [4.732, 4.597, 5.554], [8.635, 9.6, 5.641], [7.394, 8.651, 9.557], [4.112, 9.858, 21.922], [7.535, 1.175, 20.131], [0.142, 1.055, 20.305], [5.487, 4.914, 19.508], [9.324, 4.795, 18.101], [6.881, 1.112, 23.682], [1.583, 9.856, 21.716], [0.341, 2.858, 23.304], [6.881, 8.114, 23.694], [5.575, 8.088, 19.507], [6.881, 4.607, 23.688], [4.438, 4.612, 23.731], [3.602, 1.102, 18.256], [4.437, 8.106, 23.733], [4.116, 2.86, 21.917], [8.072, 8.123, 20.075], [9.71, 2.8, 18.42], [8.028, 4.588, 19.966], [2.896, 6.182, 18.097], [7.207, 6.67, 15.382], [5.586, 2.859, 23.311], [9.359, 9.858, 21.925], [3.845, 4.335, 18.57], [5.532, 6.764, 17.236], [6.888, 2.926, 19.295], [4.439, 1.111, 23.733], [6.832, 6.367, 21.733], [5.584, 9.858, 23.314], [9.787, 4.624, 16.1], [2.851, 7.904, 20.048], [9.721, 1.088, 17.434], [0.336, 6.359, 23.307], [1.01, 2.708, 19.671], [1.267, 10.027, 19.674], [2.782, 1.076, 20.091], [2.998, 8.109, 22.202], [5.58, 6.36, 23.314], [0.243, 6.382, 17.779], [0.22, 4.686, 19.647], [8.245, 8.11, 22.215], [2.682, 4.618, 20.141], [6.831, 9.86, 21.729], [6.769, 6.418, 19.629], [4.115, 6.361, 21.914], [9.693, 4.612, 23.735], [7.393, 8.801, 17.182], [1.634, 8.112, 23.68], [2.942, 9.69, 18.268], [9.361, 6.362, 21.921], [1.434, 6.347, 19.607], [7.025, 9.828, 19.545], [2.474, 2.868, 18.166], [3.001, 4.61, 22.199], [4.698, 0.11, 13.499], [5.498, 10.391, 18.2], [1.588, 2.861, 21.716], [8.177, 6.488, 18.148], [1.634, 4.606, 23.673], [3.934, 7.984, 18.302], [3.003, 1.109, 22.199], [8.249, 4.611, 22.214], [9.694, 1.11, 23.734], [9.364, 2.862, 21.921], [0.339, 9.856, 23.306], [0.335, 8.197, 19.541], [8.251, 1.11, 22.211], [1.634, 1.107, 23.67], [2.142, 10.293, 14.545], [9.36, 8.131, 18.119], [1.585, 6.365, 21.72], [9.692, 8.107, 23.738], [6.836, 2.865, 21.727], [8.637, 0.365, 15.8], [2.965, 8.052, 16.154], [0.78, 5.406, 12.669], [1.087, 0.758, 18.001], [4.958, 2.506, 18.934], [7.228, 4.161, 17.431], [4.633, 1.425, 16.264], [3.71, 9.142, 14.496], [10.007, 0.782, 13.546], [4.398, 2.784, 15.481], [0.521, 3.664, 13.823], [4.06, 6.062, 13.359], [7.156, 0.66, 13.975], [8.979, 10.072, 18.602], [3.673, 7.565, 13.25], [0.249, 2.114, 15.796], [1.487, 10.367, 10.004], [3.128, 2.645, 14.708], [5.706, 3.164, 14.781], [1.141, 7.206, 16.037], [4.361, 3.944, 16.557], [6.584, 0.313, 16.443], [2.881, 5.202, 12.998], [1.405, 1.495, 13.912], [6.263, 4.95, 15.876]]}, "run_times": ["melt and quench of 2 cells with the learned potential PET-MAD, 64 runs (169 atoms): 2,249 to 5,240 s each on 4 vCPUs (AMD EPYC, Intel Xeon).", "r²SCAN relaxation, 126 runs (169 atoms): 118 to 813 s each on 16 vCPUs (AMD EPYC, Intel Xeon).", "HSE06 single point, 3 runs (169 atoms): 500 to 731 s each on 16 vCPUs (AMD EPYC)."]}